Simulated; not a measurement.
{"formula": "KFe3(SO4)2(OH)6", "space_group": "R-3m", "property": "lattice thermal conductivity", "of": {"temperature_K": 300}, "method": {"name": "the phonons' Boltzmann equation with three-phonon, four-phonon and isotope scattering but none by spins, and wave-like tunnelling between branches, on forces from r²SCAN+U", "program": "The DFT code, phono3py 4.13 and FourPhonon 1.3, with our own scripts for the force constants", "known_error": "Our test against measurement left out runs that failed such a check."}, "notes": ["The crystal is taken as perfectly ordered, and any mixing of its elements on one kind of site, as in a solid solution, would usually lower the conductivity, and greatly if their masses differ widely.", "An element's sites are numbered in the order in which the structure lists them.", "Wavevectors q are in the reciprocal axes of the conventional cell.", "The remaining notes are on the crystal's structure and ground state.", "In our tests on oxides, the gap in r²SCAN with a U missed measured ones by 0.5 eV on average, and was about as often too wide as too narrow.", "r²SCAN+U can choose the wrong magnetic order, or give one to a crystal that really has none."], "caution": "Some of these results are doubtful; see the notes after them.", "structure": {"cell": {"a": 7.335, "c": 17.155}, "sites": [["K", "3a", 0, 0, 0], ["Fe", "9d", 0.5, 0, 0.5], ["H", "18h", 0.1366, 0.8634, 0.5552], ["S", "6c", 0, 0, 0.3092], ["O", "6c", 0, 0, 0.3947], ["O", "18h", 0.1103, 0.8897, 0.7199], ["O", "18h", 0.1273, 0.8727, 0.1356]], "relaxed_in": "r²SCAN+U (U = 2.5 eV on Fe)", "starting_structure": "a calculated one from the Materials Project"}, "values": {"conductivity_W_per_m_K": null}, "ground_state": {"method": "r²SCAN+U", "program": "dft", "energy_above_hull_meV_per_atom": 0, "magnetic_order": "ferrimagnetic", "kind_of_order_is_decided_in_this_method": false}, "notes_on_the_results": {"notes": ["The conductivity isn't settled, since the mesh of phonons is too coarse for it.", "The solution itself came to 2.95 W/(m K), as a mean over directions. That and the figures below may be far off, and count as no values. The force constants were fitted to the forces in 54 randomly displaced supercells, with Born charges found by perturbation theory with PBEsol+U, on the crystal as relaxed in that, with a U of 3.5 eV on Fe.", "By direction, the solution came to 3.42 W/(m K) in the plane of a and b, and 2.02 along c. These values by direction aren't settled, since the mesh of phonons is too coarse for them.", "The forces are those of the ferrimagnetic state that was calculated, at 0 K. Its spins then have less symmetry than the crystal, so the fit averages the force constants over their domains, and misses the harmonic forces by 0.6%. Heat that the spins carry is left out, and so is their scattering of phonons. That scattering would lower the lattice's part, above all where the spins are disordered. In our test at 300 K, MnF₂, MnO and MnTe, and NiO and Fe₂O₃ with a U, came out at 0.7 to 1.4 times their measured conductivities, but Cr₂O₃ at 3.4 times.", "The heat capacity is 2.44 MJ/(m³ K). In displacements as large as classical thermal motion's, the cubic forces are 16% of the harmonic ones. The strongest bonds set that figure, which says little of a loosely held atom. Over all the modes, most of which carry little heat, the phonons' widths are on average 7.8% of their frequencies, and would be 1.8% without four-phonon scattering. Four-phonon collisions make 15% of the scattering of those that carry the heat.", "Half of the heat is carried by phonons below 62 cm⁻¹, and nine tenths below 135, in a spectrum that reaches 3607 and whose widest gap runs from 1214 to 3551. Half is carried by free paths of over 30 nm, in modes that hold 0.51% of the heat capacity. Half is carried by phonons that are faster than 3.0 km/s, and half by those that live longer than 6.8 ps. These medians follow whichever modes still carry the heat, so more scattering can raise them.", "By frequency, in steps of 50 cm⁻¹ from zero, the shares of the heat are 43, 44, 4, 2, 1 and 1%, with 4% above 300. By branch, counted from the lowest at each wavevector, the first 6 carry 23, 32, 30, 1, 1 and 0%, and the other 72 together 12%.", "These are the 8 modes with the largest shares of the heat on this mesh of 225 wavevectors, each with its number of equivalent wavevectors, its frequency, speed and lifetime, and their joint share: branch 2 at q = (1/5, 0, 0), ×6, 40 cm⁻¹, 3.1 km/s, 28 ps, 9.5%; branch 3 at q = (1/5, 0, 0), ×6, 67 cm⁻¹, 5.7 km/s, 6.8 ps, 7.4%; branch 1 at q = (1/5, 0, 0), ×6, 35 cm⁻¹, 3.2 km/s, 17 ps, 6.2%; branch 2 at q = (1/5, 0, 1/3), ×6, 44 cm⁻¹, 3.0 km/s, 20 ps, 4.7%; branch 3 at q = (1/5, 0, 1/3), ×6, 73 cm⁻¹, 5.3 km/s, 5.8 ps, 4.3%; branch 3 at q = (0, 1/5, 1/3), ×6, 72 cm⁻¹, 5.3 km/s, 5.6 ps, 4.3%; branch 3 at q = (0, 0, 1/3), ×2, 27 cm⁻¹, 4.1 km/s, 36 ps, 4.0%; branch 2 at q = (0, 1/5, 1/3), ×6, 45 cm⁻¹, 3.0 km/s, 16 ps, 4.0%. The modes nearest Γ also stand for the longer waves that the mesh misses, so their shares, and those of the lowest frequencies, depend on the mesh.", "It would be 18% higher without four-phonon scattering, the same with one isotope of each element, and the same by relaxation times, which treat every collision as resisting the flow. Tunnelling between modes gives 15% of it, or 0.44 W/(m K), which is left out of the shares of the heat above. Our own correction for the longest sound waves, which phono3py's mesh samples poorly, gives 18% of the conductivity. In grains of 100 nm, whose walls scatter every phonon, it is 2.22 W/(m K), or 75% as much. That includes 0.44 W/(m K) of tunnelling, which was calculated again with the walls' scattering added to the modes' widths. Of the heat in those grains, tunnelling aside, half is carried below 67 cm⁻¹ and nine tenths below 183, and the lowest three branches carry 80%. Tunnelling isn't calculated again for the mean values without four-phonon scattering and with one isotope of each element, but is held at 0.44 W/(m K).", "By the fitted force constants, the lowest optical mode at Γ is 93 cm⁻¹, with 65% of its kinetic energy on K, 18% on Fe and 13% on O; and the lowest mode of the waves that double the cell, at q = (1/2, 0, 1/2), is 63 cm⁻¹, moving the atoms mostly perpendicular to c, with 39% of its kinetic energy on O (19% on O3 and 19% on O2), 32% on Fe and 25% on K. A mode can be low because its atoms are heavy, so these shares needn't show which atom is held most loosely.", "At 300 K its phonons are strongly damped. Heat then also shifts their frequencies, which is left out, and can change the value by a third or more. The widths and the four-phonon share may be too high, and the conductivity too low, since the crystal has stiff bonds, with phonons up to 3607 cm⁻¹, and where such bonds swing, as in a molecular ion, this method can overstate four-phonon scattering. Hydrogen's zero-point motion is large, and its effect on the force constants is left out. In our test, r²SCAN gave LiH 1.5 times its measured conductivity, and NaH 3 times a pressed pellet's.", "A separate calculation of its harmonic spectrum, by frozen waves, found no imaginary mode at its own wavevectors.", "The remaining notes are on the crystal's structure and ground state.", "Learned potentials relaxed some other structures of this formula and put them higher, and DFT didn't calculate them, so one may still be lower.", "The magnetic order is undecided, since the lowest states are too close to rank with confidence.", "The gap depends on the order: in r²SCAN+U and on the same k-points, another state, with opposed spins and no net moment, has a gap that is 0.34 eV wider.", "A non-collinear magnetic order, of which none was calculated, is likely to be lower.", "In its magnetic order, a distortion shifts atoms by up to 0.01 Å, which is averaged out in the structure that is given."]}, "run_times": {"this_property": ["Drawing of randomly displaced supercells: 3 s on 4 vCPUs (AMD EPYC).", "r²SCAN+U single point, 58 runs (spin-polarised): from 8 s (78 atoms, 4 k-points) to 65 s (130 atoms, 4 k-points) on 16 vCPUs, summing to 20 min.", "PBEsol+U single point (26 atoms, 48 k-points, spin-polarised): 17 s on 4 vCPUs (AMD EPYC).", "PBEsol+U single point (26 atoms, 144 k-points, spin-polarised): 14 s on 16 vCPUs (AMD EPYC).", "PBEsol+U relaxation (26 atoms, 48 k-points, spin-polarised, 7 steps): 18 s on 16 vCPUs (AMD EPYC).", "PBEsol+U single point with band energies, 2 runs (26 atoms, 144 k-points, spin-polarised): 21 s (bands at 78 k-points) and 22 s (bands at 36 k-points) on 16 vCPUs (AMD EPYC).", "PBEsol+U DFPT permittivity and Born charges with their ground state (26 atoms, 60 k-points, further k-points of its own for the field's response, spin-polarised): 50 s on 16 vCPUs (AMD EPYC).", "phono3py and FourPhonon, phonon Boltzmann transport with three-phonon scattering and randomly sampled four-phonon processes, after a fit of force constants to given forces (26 atoms, 225 three-phonon q-points): 3.0 min on 16 vCPUs (AMD EPYC).", "Together these used 6.8 vCPU-hours."]}}